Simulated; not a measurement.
{"formula": "Ba2BiSb2", "space_group": "Immm", "property": "plasma frequency and Fermi velocity", "method": {"name": "r²SCAN+rVV10", "program": "The DFT code and BoltzTraP2 26.3.1", "known_error": "In our tests on 28 metals, its plasma frequencies missed the measured ones by 13% in the median and were mostly too high, most of all in the magnets Fe and FeSn, at 1.7 and 2.6 times the measured."}, "notes": ["BoltzTraP2 interpolated the bands from 1408 irreducible k-points. The sums over the Fermi surface are at 300 K, without spin–orbit coupling. The plasma frequency is Drude's, unscreened. All electrons are taken to have one mean free path λ, which isn't calculated. Correlations that make electrons heavier are left out."], "structure": {"cell": {"a": 4.771, "b": 7.622, "c": 10.057}, "sites": [["Ba", "4i", 0, 0, 0.2796], ["Bi", "2b", 0, 0.5, 0.5], ["Sb", "4g", 0, 0.2982, 0]], "relaxed_in": "r²SCAN+rVV10", "starting_structure": "a measured one from the Crystallography Open Database"}, "values": {"plasma_frequency_eV": 3.7, "rms_fermi_velocity_1e5_m_per_s": 6.71, "resistivity_times_mean_free_path_1e-16_ohm_m2": 27.4, "lowest_plasma_frequency_eV": 0.92, "highest_plasma_frequency_eV": 5.66, "resistivity_times_mean_free_path_along_best_axis_1e-16_ohm_m2": 12.8, "resistivity_times_mean_free_path_along_worst_axis_1e-16_ohm_m2": 249}, "ground_state": {"method": "r²SCAN+rVV10", "program": "dft", "energy_above_hull_meV_per_atom": 0, "magnetic_order": "none"}, "notes_on_the_results": {"notes": ["The plasma frequency is 5.66 eV along b, 2.86 along a and 0.92 along c, with a root mean square of 3.70.", "The resistivity times λ is 12.8 × 10⁻¹⁶ Ω m² along b, 36.0 along a and 249 along c, with a harmonic mean of 27.4."]}, "run_times": {"this_property": ["r²SCAN+rVV10 single point with band energies (5 atoms, 256 k-points, bands at 78 k-points): 11 s on 4 vCPUs (AMD EPYC).", "r²SCAN+rVV10 single point with band energies, 6 runs (5 atoms, 256 k-points): from 7 s (bands at 320 k-points) to 49 s (bands at 1,408 k-points) on 16 vCPUs, summing to 1.7 min.", "BoltzTraP2, band interpolation and Boltzmann transport, 4 runs (5 atoms, 4 bands): from 9 s (497 irreducible k-points) to 18 s (1,408 irreducible k-points) on 4 vCPUs (Intel Xeon), summing to 47 s.", "Together these used 32 vCPU-minutes."]}}